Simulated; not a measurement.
{"formula": "InGaF4", "space_group": "Cmcm", "property": "dielectric response", "method": {"name": "r²SCAN perturbation theory, at 0 K", "program": "dft", "known_error": "In our tests against measurements, in r²SCAN, electronic permittivities of main-group and closed-shell compounds were typically 4% too high (65 crystals)."}, "notes": ["The indices and the reflectance, at normal incidence, hold well below the gap and above the vibrations, and the polarisability is by Clausius and Mossotti's relation. A single permittivity is a mean over directions, and the single index and the reflectance follow from the mean electronic permittivity. The principal indices are listed lowest first, and the birefringence is their spread.", "Tensors have x along a and y in the plane of a and b, and a Born tensor is that of the atom at its site's listed position, with a row for each direction of the field. An element's sites are numbered in the structure's order.", "The listed frequencies are harmonic, at Γ and transverse, with each degenerate set given once. Stability away from Γ wasn't calculated.", "The remaining notes are on the crystal's structure and ground state.", "The gap of a halide in r²SCAN is typically 25 to 35% too narrow, by our tests."], "values": {"static_permittivity": null, "electronic_permittivity": 3.03, "ionic_permittivity": null, "refractive_index": 1.74, "principal_refractive_indices": [1.669, 1.721, 1.833], "birefringence": 0.164, "reflectance_below_the_gap": 0.073, "electronic_polarisability_Å3_per_formula_unit": 9.13, "static_permittivity_tensor": null, "electronic_permittivity_tensor": [[3.36, 0, 0], [0, 2.78, 0], [0, 0, 2.96]], "born_charges_e": [{"site": "In", "mean": 1.82, "tensor": [[1.89, 0, 0], [0, 1.56, 0], [0, 0, 1.99]]}, {"site": "Ga", "mean": 3.36, "tensor": [[3.21, 0, 0], [0, 3.59, -0.08], [0, -0.17, 3.29]]}, {"site": "F1", "mean": -1.22, "tensor": [[-2.01, 0, 0], [0, -0.93, 0.11], [0, 0.14, -0.73]]}, {"site": "F2", "mean": -1.22, "tensor": [[-0.63, 0, 0], [0, -1.13, 0], [0, 0, -1.9]]}, {"site": "F3", "mean": -1.37, "tensor": [[-1.23, 0, 0], [0, -1.55, -0.18], [0, -0.27, -1.32]]}], "infrared_active_frequencies_cm-1": [29, 30, 76, 100, 152, 161, 161, 195, 196, 210, 239, 248, 295, 358, 507, 522, 529, 535], "permittivity_that_each_adds": null, "other_optical_frequencies_cm-1": [31, 51, 83, 90, 117, 164, 182, 187, 192, 195, 283, 362, 492, 531, 568], "highest_polar_longitudinal_frequency_cm-1": 597}, "structure": {"cell": {"a": 3.829, "b": 13.172, "c": 7.503}, "sites": [["In", "4c", 0, 0.2729, 0.25], ["Ga", "4a", 0, 0, 0], ["F", "4b", 0, 0.5, 0], ["F", "4c", 0, 0.0336, 0.25], ["F", "8f", 0, 0.1372, 0.5527]], "relaxed_in": "r²SCAN", "starting_structure": "a calculated one, made by putting other elements into a structure from the Materials Project or the Crystallography Open Database and relaxing it with the learned potential PET-OMat"}, "ground_state": {"method": "r²SCAN", "program": "dft", "energy_above_hull_meV_per_atom": 29, "magnetic_order": "none"}, "notes_on_the_results": {"notes": ["The static permittivity is too unsure to count as a result. It rests on a polar vibration so soft, at 30 cm⁻¹, that a small error in the forces would change it by more than a fifth. As calculated, the static permittivity would be 42.2 along a, 11.5 along b and 47.6 along c, with a mean of 33.8. The lowest vibration that adds 0.1 or more is at 29 cm⁻¹ (kinetic energy 56% In, 23% F and 21% Ga). The polar vibrations' mean frequency, weighted by what each adds and taken over inverse squares, is only roughly 32 cm⁻¹.", "The lowest optical vibration's kinetic energy is 56% In, 23% F and 21% Ga, and the highest one's 100% F.", "The structure's symmetry forbids piezoelectricity.", "The remaining notes are on the crystal's structure and ground state.", "The crystal lies 29 meV per atom above another structure of this formula, one from OQMD in space group C2/c."]}, "run_times": {"this_property": ["r²SCAN DFPT Γ-point phonons, permittivity and Born charges with their ground state (12 atoms, 48 k-points, further k-points of its own for the field's response): 24 s on 16 vCPUs (AMD EPYC)."]}}